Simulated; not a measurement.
{"fragment": "OCH(O)NCHO", "formula": "C2H2NO3", "face": "Cu(111)", "about": "Part of a network of reactions for the thermal atomic layer deposition of Cu on itself. The slab was cut from the crystal at rev-vdW-DF2's lattice (a = 3.608 Å), and is 6.2 Å thick, with its lowest 50% of atoms held. In rev-vdW-DF2's tests of this slab with Cl, CO and an adatom, a finer k-mesh than the energies' moved an energy of adsorption by up to 0.02 eV (1.4%), a wider cell (where the site was the same) by 0.03 eV (2.2%), and more held layers by 0.04 eV (3.0%), where the percentages are of those energies' mean size.", "method": "Plane-wave PAW DFT. rev-vdW-DF2 made the structures and vibrations, from starts that learned potentials proposed, and r²SCAN+rVV10, optB88-vdW and RPBE are single points on those structures. optB88-vdW is close kin to rev-vdW-DF2, so their agreement shows little, and RPBE has no dispersion, so it binds large fragments too weakly. A star marks what is adsorbed. Each fragment is alone in its cell on a clean face, where a film that grows is crowded and rough. Energies are electronic, with no zero-point energy unless they say so. The slab is Cu64, with its lowest 32 atoms held, in a cell of 0.90 nm² by 22.5 Å, with a dipole correction. Its k-mesh is 2×2 shifted for structures and 4×4 shifted for energies, which are extrapolated from a Gaussian smearing of 0.2 eV. Each energy had a search for lower electronic states. rev-vdW-DF2's also tested for a magnet, and the other methods have spin only where it found one. Free molecules and solids were relaxed in rev-vdW-DF2 too, in cells and meshes of their own, and each method has one cutoff for them and the slab. Atoms count as bonded within 1.22 times the sum of their covalent radii plus 0.1 Å, and hollows of different stacking aren't told apart. Wavenumbers are with the slab held still, so by the reduced mass the stretch of a bond to one of its atoms is too low, by up to about half where that atom is much the lighter.", "search": "The learned potential PET-MAD relaxed 112 starts, which were made by docking it at random sites. It then tried 96 changes to the lowest. Another learned potential relaxed 144 more starts. DFT relaxed 5 of the proposed structures.", "known_errors": ["Against 9 binding energies of H, O and small molecules on Ru, Rh and Ir, derived from measurements, the mean absolute error was 0.33 eV (29% of the mean size) in rev-vdW-DF2, 0.49 (43%) in r²SCAN+rVV10, 0.33 (29%) in optB88-vdW and 0.29 (25%) in RPBE. In rev-vdW-DF2, all of them were too strong. RPBE's error is mostly that of NH₃ and two alkanes, which it binds too weakly or not at all. In rev-vdW-DF2, 7 differences between them of over 0.2 eV (0.61 on average) were 25% off, and 100% had the right sign. So rev-vdW-DF2 missed our pass mark (0.2 eV and 25%, with differences under 50% off and 85% right in sign). Trends between faces are barely tested. No measured case had a halogen, a precursor or a large ligand, or was on Mo or a compound.", "A random 75 early fragments were searched again, about three times as hard and from another seed. In rev-vdW-DF2 that found a state over 0.1 eV lower (3% of a mean formation energy) in 6 of them, by at most 0.8 eV. The larger ones among them had had about 50 to 65 starts on PET-MAD, where later ones have 112."], "first_starts_that_became_something_else_on_PET-MAD": {"OCHNC(O)O* + H*": 19, "OCHNCHO* + O*": 8, "OHC(O)NCHO*": 4, "NCHO* + CO2* + H*": 1, "others": 1}, "formation_energy_eV": {"reaction": "3 H2O(g) + 2 CH4(g) + NH3(g) → OCH(O)NCHO* + 7.5 H2(g)", "rev-vdW-DF2": 4.3, "r²SCAN+rVV10": 4.32, "optB88-vdW": 4.04, "RPBE": 6.3, "range": "2.26 eV, 48% of their mean size (0.28 eV without RPBE)", "signs": "agree"}, "in_rev-vdW-DF2": {"bonded": "O to 1 Cu; N to 1 Cu; O to 2 Cu (×2)", "bonds_to_the_slab_Å": {"O1–Cu(s)": [2.01], "N4–Cu(s)": [1.92], "O7–Cu(s)": [1.99, 2.12], "O8–Cu(s)": [1.99, 2.12]}, "own_bonds_Å": {"O1–C2": 1.28, "C2–H3": 1.1, "C2–N4": 1.31, "N4–C5": 1.45, "C5–H6": 1.11, "C5–O7": 1.42, "C5–O8": 1.41}, "bader_charge_e": -1.63, "bader_charges_e": {"O1": -1.12, "C2": 1.35, "H3": 0.06, "N4": -1.17, "C5": 1.28, "H6": 0.04, "O7": -1.03, "O8": -1.03}, "work_function_eV": {"clean": 5.02, "with_it": 4.97}, "d_band_centre_of_the_bonded_atoms_when_clean_eV": -2.44, "largest_move_of_a_slab_atom_Å": 0.19, "wavenumbers_cm-1": "66 113 119 154 276 295 323 334 422 447 533 621 746 833 936 950 1065 1215 1242 1294 1352 1526 2893 2944", "poses_and_their_eV_above_it_on_the_structures_mesh": [["O to 1 Cu; N to 1 Cu; O to 2 Cu (×2)", 0.0], ["O to 1 Cu (×2); N to 2 Cu; O to 2 Cu", 0.16], ["O to 1 Cu; N to 1 Cu; O to 2 Cu (×2)", 0.17], ["O to 1 Cu; N to 2 Cu; O to 2 Cu (×2)", 0.19], ["O to 1 Cu (×2); N to 1 Cu; O to 2 Cu", 0.2]], "structure_Å": "O1 0.00 0.00 2.16; C2 -0.60 -1.04 2.59; H3 -0.67 -1.17 3.68; N4 -1.13 -1.95 1.80; C5 -1.82 -3.15 2.21; H6 -1.87 -3.25 3.31; O7 -1.14 -4.27 1.67; O8 -3.13 -3.12 1.67; Cu(s) 0.15 0.26 0.17; Cu(s) -1.10 -1.89 -0.12; Cu(s) -2.52 -4.33 0.05; Cu(s) 0.10 -4.19 0.12; Cu(s) -3.71 -2.00 0.13"}, "run_times": ["a search for a fragment's poses with the learned potential PET-MAD (72 atoms): 742 s on 16 vCPUs (Intel Xeon).", "relaxations with a learned potential, and not DFT (72 atoms): 34 s on one shared H100.", "rev-vdW-DF2 relaxation of a slab, 6 runs (64 to 72 atoms): 33 to 233 s each on 16 vCPUs (AMD EPYC, Intel Xeon).", "rev-vdW-DF2 single point on a slab, with a search for lower electronic states, 3 runs (64 to 72 atoms): 61 to 339 s each on 16 vCPUs (AMD EPYC, Intel Xeon).", "r²SCAN+rVV10 single point on a slab, with a search for lower electronic states, 2 runs (64 to 72 atoms): 156 to 253 s each on 16 vCPUs (AMD EPYC).", "optB88-vdW single point on a slab, with a search for lower electronic states, 2 runs (64 to 72 atoms): 51 to 218 s each on 16 vCPUs (AMD EPYC, Intel Xeon).", "RPBE single point on a slab, with a search for lower electronic states, 2 runs (64 to 72 atoms): 42 to 181 s each on 16 vCPUs (AMD EPYC, Intel Xeon).", "rev-vdW-DF2 force constants of an adsorbate by finite differences in the DFT code, 2 runs (72 atoms): 452 to 532 s each on 16 vCPUs (Intel Xeon)."]}